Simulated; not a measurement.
{"formula": "YbZr4S8", "space_group": "R-3m", "property": "plasma frequency and Fermi velocity", "method": {"name": "r²SCAN", "program": "The DFT code and BoltzTraP2 26.3.1", "known_error": "In our tests on 28 metals, its plasma frequencies missed the measured ones by 13% in the median and were mostly too high, most of all in the magnets Fe and FeSn, at 1.7 and 2.6 times the measured."}, "notes": ["BoltzTraP2 interpolated the bands from 198 irreducible k-points. The sums over the Fermi surface are at 300 K, without spin–orbit coupling. The plasma frequency is Drude's, unscreened. All electrons are taken to have one mean free path λ, which isn't calculated. Correlations that make electrons heavier are left out.", "The remaining notes are on the crystal's structure and ground state.", "r²SCAN binds trivalent Yb too weakly, by about 0.6 eV for each Yb atom beyond its usual error, and divalent YbCl₂ by 0.4, in our tests against measurement. It also puts Yb's filled 4f levels too high, which narrows the gap of a compound of divalent Yb or closes it."], "values": {"plasma_frequency_eV": 2.95, "rms_fermi_velocity_1e5_m_per_s": 4.34, "resistivity_times_mean_free_path_1e-16_ohm_m2": 26.1, "lowest_plasma_frequency_eV": 2.14, "highest_plasma_frequency_eV": 3.28, "resistivity_times_mean_free_path_along_best_axis_1e-16_ohm_m2": 21.6, "resistivity_times_mean_free_path_along_worst_axis_1e-16_ohm_m2": 44.3}, "structure": {"cell": {"a": 7.305, "c": 19.205}, "sites": [["Yb", "3a", 0, 0, 0], ["Zr", "3b", 0, 0, 0.5], ["Zr", "9d", 0.5, 0, 0.5], ["S", "6c", 0, 0, 0.2425], ["S", "18h", 0.1651, 0.8349, 0.579]], "relaxed_in": "r²SCAN", "starting_structure": "a guess, made by putting other elements into another crystal's structure, and relaxing or resizing it with learned potentials"}, "ground_state": {"method": "r²SCAN", "program": "dft", "energy_above_hull_meV_per_atom": 0, "magnetic_order": "none"}, "notes_on_the_results": {"notes": ["The plasma frequency is 3.28 eV in the ab plane and 2.14 along c, with a root mean square of 2.95. On their own k-mesh, these sums have 0.40 states per eV and atom at the Fermi level.", "The resistivity times λ is 21.6 × 10⁻¹⁶ Ω m² in the ab plane and 44.3 along c, with a harmonic mean of 26.1."]}, "run_times": {"this_property": ["r²SCAN single point with band energies, 5 runs (13 atoms, 196 k-points): from 6 s (bands at 40 k-points) to 15 s (bands at 320 k-points) on 16 vCPUs (AMD EPYC), summing to 57 s.", "BoltzTraP2, band interpolation and Boltzmann transport, 3 runs (13 atoms, 8 bands): from 4 s (40 irreducible k-points) to 5 s (198 irreducible k-points) on 4 vCPUs (Intel Xeon), summing to 13 s.", "Together these used 16 vCPU-minutes."]}}